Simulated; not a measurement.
{"property": "binding energies and charge levels of a defect pair", "host": "anatase TiO₂", "formula": "TiO2", "space_group": "I4_1/amd", "defect": "Al on a site of Ti next to Nb on a site of Ti", "symbol": "Al_Ti–Nb_Ti", "method": "The defects' values and the gaps are calculated by DFT, and not measured. The main ones are the hybrid HSE06's, with r²SCAN's beside them where those were obtained. The program is the DFT code, a plane-wave PAW code, at 420 eV, with one mean-value k-point in each supercell. In every functional the cell is held at r²SCAN's lattice, and the host's sites and the distances between them are r²SCAN's. At each charge r²SCAN relaxed many starts in the small cell (sites, bonds made or broken, spins and random moves), and the best of those in the main cell. HSE06 then relaxed the best few at the charges that might be stable, with further starts where a carrier might settle on one atom. Charged cells have Kumagai and Oba's correction (Phys. Rev. B 89, 195205), by our own code, with the static permittivity. Band edges are the perfect crystal's in the same functional, a hybrid's from a coarse mesh plus r²SCAN's change to a fine one, and they aren't shifted to the measured gap. As a check of the size, r²SCAN's lowest structures were relaxed again in the large cell. There is no spin–orbit coupling, dispersion term or vibrational energy. Each run's spin is collinear and fixed. Open shells with no net spin were tried only on dangling bonds in a covalent crystal, or where some moments had turned over by themselves. Holes on separate anions were mostly tried only with parallel spins, so their net spin is undecided.", "known_error": "Against 60 measured levels of pairs, most of them in Si and none a deep one in an oxide, this method's HSE06 missed by 0.09 eV on average and by at most 0.42, so close levels or spins may be in the wrong order, and 14 of the 60 came out metastable or at or beyond a band's edge. Against 18 measured binding energies HSE06 missed by 0.21 eV on average and by at most 0.74, nearly always binding too strongly. Other functionals' values weren't checked against measurements. Levels in wide-gap oxides and nitrides are probably less sure, since they move with the share of exact exchange. The large cell moved about 95% of r²SCAN's levels and bindings by 0.09 eV or less, though it tends to move a layered host's further. Searching 61 defects again, with three times the random moves, found a lower state in HSE06 for 5 of them, by 0.2 to 0.5 eV, and at 7 of 183 stable charges.", "definitions": "The two parts are nearest neighbours of their kinds of site, and an interstitial lies beside its partner or on an atom beside it. A binding energy is the separate parts' energy less the pair's, so it's positive where they attract. At a fixed charge the parts share it in the cheapest way that their counted states allow, which may leave a hole (h⁺) or an electron (e⁻) to the crystal. At a given Fermi level each has its own stable charge, and electrons come and go at that level. A neutral defect is the lowest of its neutral state and its charged ones with their carriers given to the crystal, at the band's edge or self-trapped. Each charge has the lowest sites, shape and spin that were found for it, so a level may join states on unlike sites. Levels are thermodynamic. Stable charges, structures and unlabelled values are HSE06's. A level at or just beyond an edge is of a localised state, and may lie inside the real gap, above all where HSE06's is too narrow. Another functional's values are for the same charges, from its own valence band, and may lie outside its own gap. They're left out where no such state was obtained in it, or its lowest isn't counted. A state isn't counted if a carrier has over 30% of its weight spread on the far half of the atoms, so shallow, hydrogen-like levels are missing, and such a donor or acceptor shows as charged across the gap. Nor is one in which the host breaks down at an extreme charge, by joining its anions with more holes than the parts bring or by further atoms leaving their sites, though most that have a milder charge's shape do count, as do most pairs with v_O at +2. Such states weren't searched in full. A state's energy is its cell's less the perfect cell's, with its electrons exchanged at the valence band's top and no reservoir for its atoms. Its nearest atoms are in Å from its middle. An atom's moment is the spin in its share of the cell, which can be a neighbour's dangling bond's. A small v is a vacancy.", "notes_with_values_in_HSE06_unless_they_name_another_method": ["Some of these results are doubtful; see the notes after them."], "band_gap_eV": {"HSE06": 3.65, "r2SCAN": 2.53}, "binding_energies": {"at_fixed_charge": [{"reaction": "Al_Ti(+1) + Nb_Ti(+1) → Al_Ti–Nb_Ti(+2)", "binding_eV": {"HSE06": 0.02, "r2SCAN": 0.03, "r2SCAN_in_the_large_cell": 0.01}}, {"reaction": "Al_Ti(0) + Nb_Ti(+1) → Al_Ti–Nb_Ti(+1)", "binding_eV": {"HSE06": 0.07, "r2SCAN": 0.08, "r2SCAN_in_the_large_cell": 0.07}}, {"reaction": "Al_Ti(-1) + Nb_Ti(+1) → Al_Ti–Nb_Ti(0)", "binding_eV": {"HSE06": 0.12, "r2SCAN": 0.11, "r2SCAN_in_the_large_cell": 0.12}}], "by_fermi_level_in_HSE06": [{"fermi_level": "the host's own trapped hole's", "reaction": "Al_Ti(+1) + Nb_Ti(+1) → Al_Ti–Nb_Ti(+2)", "doubt": "Undecided, since in HSE06 it would move by -0.5 eV with the rearranged states that aren't counted.", "binding_eV": {"HSE06": 0.02}}, {"fermi_level": "mid-gap", "reaction": "Al_Ti(-1) + Nb_Ti(+1) → Al_Ti–Nb_Ti(0)", "binding_eV": {"HSE06": 0.12}}, {"fermi_level": "the conduction band's bottom", "reaction": "Al_Ti(-1) + Nb_Ti(+1) → Al_Ti–Nb_Ti(0)", "binding_eV": {"HSE06": 0.12}}], "between_neutral_defects_in_HSE06": {"binding_eV": {"HSE06": 3.02}, "with_their_carriers_in_the_crystal": ["Nb_Ti(+1)"]}}, "stable_charges_in_HSE06": [2, 1, 0], "charge_transition_levels": [{"transition": "(+2/+1)", "above_valence_band_eV": {"HSE06": 0.56, "r2SCAN": -0.06, "r2SCAN_in_the_large_cell": -0.08}, "below_conduction_band_in_HSE06_eV": 3.09}, {"transition": "(+1/0)", "above_valence_band_eV": {"HSE06": 0.7, "r2SCAN": 0.06, "r2SCAN_in_the_large_cell": 0.05}, "below_conduction_band_in_HSE06_eV": 2.95}], "parts_alone": {"Al_Ti": {"stable_charges_in_HSE06": [1, 0, -1], "charge_transition_levels": [{"transition": "(+1/0)", "above_valence_band_eV": {"HSE06": 0.61, "r2SCAN": -0.02, "r2SCAN_in_the_large_cell": -0.02}, "below_conduction_band_in_HSE06_eV": 3.04}, {"transition": "(0/-1)", "above_valence_band_eV": {"HSE06": 0.74, "r2SCAN": 0.1, "r2SCAN_in_the_large_cell": 0.11}, "below_conduction_band_in_HSE06_eV": 2.9}]}, "Nb_Ti": {"stable_charges_in_HSE06": [1], "charge_transition_levels": []}}, "states": [{"method": "HSE06", "charge": 2, "stable_for_fermi_levels_eV": [0.0, 0.56], "net_spin_μB": 2, "structure": "One Al lies on a 6-fold site of Ti, with 6 O at 1.85 to 2.00 Å. One Nb lies on a 6-fold site of Ti, with 6 O at 1.93 to 2.03 Å. Those two atoms are 3.00 Å apart. Its largest moments, in μB, are 0.89 on O and 0.86 on O.", "energy_eV": {"HSE06": -93.407}, "of_which_Kumagai_Oba_correction_eV": 0.066, "nearest_atoms": ["Al 0.00 0.89 1.21", "Nb 0.00 -0.89 -1.21", "O 0.00 -0.92 0.82", "O 0.00 1.02 -0.68", "O 1.87 1.00 1.61", "O 0.00 2.80 1.06", "O -1.87 1.00 1.60", "O 0.00 -2.78 -0.79", "O -1.89 -0.89 -1.66", "O 1.89 -0.89 -1.66", "O 0.00 0.91 3.20", "O 0.00 -0.89 -3.22"], "next_state_found": {"method": "HSE06", "higher_by_eV": {"HSE06": 0.03}, "net_spin_μB": 2, "structure": "One Al lies on a 6-fold site of Ti, with 6 O at 1.85 to 2.07 Å. One Nb lies on a 6-fold site of Ti, with 6 O at 1.92 to 2.01 Å. Those two atoms are 3.74 Å apart. Its largest moments, in μB, are 0.89 on O and 0.87 on O."}}, {"method": "HSE06", "charge": 1, "stable_for_fermi_levels_eV": [0.56, 0.7], "net_spin_μB": 1, "structure": "One Al lies on a 6-fold site of Ti, with 6 O at 1.87 to 1.95 Å. One Nb lies on a 6-fold site of Ti, with 6 O at 1.94 to 2.02 Å. Those two atoms are 3.02 Å apart. Its largest moments, in μB, are 0.88 on O.", "energy_eV": {"HSE06": -92.848}, "of_which_Kumagai_Oba_correction_eV": 0.008, "nearest_atoms": ["Al 0.00 0.89 1.22", "Nb 0.00 -0.89 -1.22", "O 0.00 -0.93 0.79", "O 1.86 1.00 1.53", "O -1.86 1.00 1.53", "O 0.00 0.90 3.11", "O 0.00 1.00 -0.71", "O -1.89 -0.91 -1.68", "O 0.00 2.82 0.96", "O 1.89 -0.90 -1.68", "O 0.00 -2.80 -0.81", "O 0.00 -0.89 -3.24"], "next_state_found": {"method": "HSE06", "higher_by_eV": {"HSE06": 0.04}, "net_spin_μB": 1, "structure": "One Al lies on a 6-fold site of Ti, with 6 O at 1.86 to 1.93 Å. One Nb lies on a 6-fold site of Ti, with 6 O at 1.92 to 2.01 Å. Those two atoms are 3.69 Å apart. Its largest moments, in μB, are 0.87 on O."}}, {"method": "HSE06", "charge": 0, "stable_for_fermi_levels_eV": [0.7, 3.65], "net_spin_μB": 0, "structure": "One Al lies on a 6-fold site of Ti, with 6 O at 1.90 to 1.96 Å. One Nb lies on a 6-fold site of Ti, with 6 O at 1.93 to 2.02 Å. Those two atoms are 3.06 Å apart.", "energy_eV": {"HSE06": -92.149}, "of_which_Kumagai_Oba_correction_eV": 0, "nearest_atoms": ["Al 0.00 0.94 1.20", "Nb 0.00 -0.94 -1.20", "O 0.00 0.93 3.10", "O -1.87 0.92 1.55", "O 1.88 0.92 1.55", "O 0.00 2.81 0.79", "O 0.00 0.92 -0.72", "O -1.89 -0.97 -1.66", "O 0.00 -2.85 -0.78", "O 1.90 -0.97 -1.66", "O 0.00 -0.97 0.81", "O 0.00 -0.95 -3.23"], "next_state_found": {"method": "HSE06", "higher_by_eV": {"HSE06": 0.02}, "net_spin_μB": 0, "structure": "One Al lies on a 6-fold site of Ti, with 6 O at 1.90 to 1.92 Å. One Nb lies on a 6-fold site of Ti, with 6 O at 1.90 to 2.01 Å. Those two atoms are 3.74 Å apart."}}], "search": {"charges_tried": [-2, -1, 0, 1, 2, 3], "r2SCAN_relaxations_in_the_small_cell": 222, "r2SCAN_relaxations_in_the_main_cell": 25, "HSE06_relaxations": 21}, "host_crystal": {"lattice": "relaxed in r²SCAN", "primitive_cell_Å": ["-3.7778 0.0000 0.0000", "0.0000 -3.7778 0.0000", "1.8889 1.8889 4.7916"], "atoms_Å": ["Ti 0.0000 -0.9445 1.1979", "Ti -1.8889 -0.9445 3.5937", "O 0.0000 -2.8334 0.7885", "O -1.8889 0.9445 4.0031", "O 0.0000 -0.9445 3.1843", "O -1.8889 -0.9445 1.6073"], "static_permittivity_in_r2SCAN_xx_yy_zz": [57.0, 57.0, 27.0], "supercells": {"small": {"atoms": 72, "nearest_image_Å": 9.6}, "main": {"atoms": 162, "nearest_image_Å": 12.8, "matrix": [[2, -1, 2], [1, -2, -2], [4, 1, 1]], "k_point": [0.23, -0.23, -0.208]}, "large": {"atoms": 324, "nearest_image_Å": 16.5}}}, "notes_on_the_results": {"notes_with_values_in_HSE06_unless_they_name_another_method": ["Al_Ti–Nb_Ti(+2) has another spin within 0.1 eV, so its spin is undecided.", "Al_Ti–Nb_Ti(+2) has a state in which atoms of the host have joined or left their sites to take the further holes, which isn't counted. It would lie under the less positive charges for a Fermi level below 1.08 eV. The state that is given lies 0.89 eV above it.", "Al_Ti–Nb_Ti(+3) has a state in which atoms of the host have joined or left their sites to take the further holes, which isn't counted. It would lie under the less positive charges for a Fermi level below 1.14 eV.", "Al_Ti(+1) has a state in which atoms of the host have joined or left their sites to take the further holes, which isn't counted. It would lie under the less positive charges for a Fermi level below 1.10 eV. The state that is given lies 0.86 eV above it.", "Al_Ti(+2) has a state in which atoms of the host have joined or left their sites to take the further holes, which isn't counted. It would lie under the less positive charges for a Fermi level below 1.19 eV.", "Nb_Ti(+3) has a state in which atoms of the host have joined or left their sites to take the further holes, which isn't counted. It would lie under the less positive charges for a Fermi level below 0.75 eV.", "In HSE06 the host traps a hole by itself, 0.51 eV from the band's edge, so a further one that a defect holds no more than 0.05 eV deeper isn't counted."]}, "run_times": ["search of many r²SCAN relaxations, four at a time, in the small cell, 9 runs (72 atoms): 436 to 1,376 s each on 16 vCPUs (AMD EPYC).", "r²SCAN relaxation, in the main cell, 26 runs: 55 to 482 s each on 8 vCPUs (AMD EPYC, Intel Xeon).", "HSE06 band edges, in the primitive cell (6 atoms): 9 s on 32 vCPUs (AMD EPYC).", "r²SCAN band edges, in the primitive cell, 2 runs (6 atoms): 6 to 23 s each on 32 vCPUs (AMD EPYC).", "HSE06 relaxation, in the main cell, 22 runs: 6 to 32 s each on one H100.", "r²SCAN relaxation, in the large cell, 5 runs: 5 to 16 s each on one H100."]}